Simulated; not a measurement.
{"formula": "Mg3Ni2Al", "space_group": "Fd-3m", "property": "relaxed structure and formation energy", "method": {"name": "r²SCAN", "program": "dft", "known_error": "On alloys and other crystals with few anions or none in our tests, it missed measured formation enthalpies by 0.05 eV per atom and volumes by 1.5% on average. Its competing phases and elements may have used any of our builds. Put on one zero, their energies agreed within 0.13 meV per atom in nine of ten, but about one magnetic run in fifty ended in another state."}, "notes": ["A learned potential took the relaxation's first steps, and DFT finished it. No distortion of lower symmetry was looked for, except any that an order of spins or orbitals brings, so the crystal may be unstable against one.", "The hull is built from a list of measured and predicted phases of these elements, in the same method. Most of those were relaxed by a learned potential and then loosely by DFT, which in a few left the potential's cell as it was.", "In our tests the cohesive energies of 22 transition metals missed by 0.4 eV per atom on average, and a compound carries its elements' errors in proportion.", "The states at the Fermi level are averaged over about 0.1 eV.", "The formation energy is relative to hcp Mg, ferromagnetic fcc Ni and fcc Al.", "Our list of phases has no other structure of this formula, so none was compared."], "structure": {"origin_choice": 2, "cell": {"a": 11.43}, "sites": [["Mg", "48f", 0.43, 0.125, 0.125], ["Ni", "32e", 0.2051, 0.2051, 0.2051], ["Al", "16c", 0, 0, 0]], "relaxed_in": "r²SCAN", "before_relaxation": {"source": "a guess, made by putting other elements into another crystal's structure, and relaxing or resizing it with learned potentials", "space_group": "Fd-3m", "origin_choice": 2, "cell": {"a": 11.416}, "sites": [["Mg", "48f", 0.4285, 0.125, 0.125], ["Ni", "32e", 0.2058, 0.2058, 0.2058], ["Al", "16c", 0, 0, 0]]}}, "values": {"formation_energy_eV_per_atom": -0.319, "energy_above_hull_meV_per_atom": 0, "cohesive_energy_eV_per_atom": 3.32, "band_gap_eV": 0.0, "states_at_fermi_level_per_eV_per_atom": 0.43, "unenhanced_sommerfeld_coefficient_mJ_per_K2_per_mol_of_atoms": 1.02, "density_g_per_cm3": 3.87, "volume_Å3_per_atom": 15.55, "magnetic_order": "none", "dimensions_of_bonding": 3, "is_polar": false, "nearest_neighbours_Å": {"Ni–Al": 2.45, "Mg–Ni": 2.76}, "neighbours": {"Mg": "4 Ni (2 at 2.76 and 2 at 2.88 Å), 2 Al at 2.88 Å and 8 Mg (4 at 2.99 and 4 at 3.15 Å)", "Ni": "3 Al at 2.45 Å, 3 Ni at 2.59 Å and 6 Mg (3 at 2.76 and 3 at 2.88 Å) [icosahedron]", "Al": "6 Ni at 2.45 Å and 6 Mg at 2.88 Å [icosahedron]"}, "lowest_mixture_of_other_formulas": [{"formula": "Mg2Ni", "space_group": "P6_222", "share_of_atoms": 0.5, "formation_energy_eV_per_atom": -0.123, "structure_is_from": "the Materials Project"}, {"formula": "NiAl", "space_group": "Pm-3m", "share_of_atoms": 0.333, "formation_energy_eV_per_atom": -0.676, "structure_is_from": "the Materials Project"}, {"formula": "Mg", "share_of_atoms": 0.167}], "energy_above_that_mixture_meV_per_atom": -32}, "notes_on_the_results": {"notes": ["The relaxed crystal is itself among the listed phases, one built by analogy with a form of Mg₃Ni₂Ga.", "No lower state came from starting with parallel spins. The first, coarse run had moments, which died in the relaxation."]}, "run_times": {"relaxation_and_ground_state": ["The learned potential PET-OMat, first guess at the structure, which DFT may not use (24 atoms): 7 s on 4 vCPUs (Intel Xeon).", "r²SCAN single point, 3 runs (24 atoms): from 11 s (5×5×5 k-mesh, light settings) to 16 s (6×6×6 k-mesh) on 4 vCPUs, summing to 42 s.", "r²SCAN single point, 2 runs (24 atoms, 5×5×5 k-mesh, spin-polarised, light settings): 7 to 8 s each on 16 vCPUs (AMD EPYC).", "r²SCAN relaxation, 2 runs (24 atoms, 5×5×5 k-mesh, spin-polarised, 6 steps): 14 to 17 s each on 16 vCPUs (AMD EPYC).", "r²SCAN single point with band energies (24 atoms, 5×5×5 k-mesh, bands at 29 k-points): 10 s on 16 vCPUs (Intel Xeon).", "Together these used 18 vCPU-minutes."]}}